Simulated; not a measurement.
{"formula": "MgCr2O2(PO4)2", "space_group": "P1", "property": "Bader charges", "method": {"name": "r²SCAN+U (U = 1 eV on Cr), with Bader's analysis of the density", "program": "our DFT code", "known_error": "In our tests on over 100 crystals, our DFT code's and VASP's mean charges of an element differed by 0.01 e in the median, and by about 0.3 e at most, in perchlorates, where our DFT code's match a calculation with all the electrons."}, "notes": ["Sites are numbered by element in the order of the structure's list, and are given only where an element's atoms differ by 0.05 e or more.", "A Bader charge is not an oxidation state: in a salt it's usually smaller, and in an alloy it also counts how the atoms share the space.", "Our own script averages the atoms' charges, and gives any maximum of the density on a bond between two like atoms of a non-metal or metalloid to those atoms.", "The remaining notes are on the crystal's structure and ground state.", "r²SCAN+U can choose the wrong magnetic order, or give one to a crystal that really has none."], "caution": "The crystal's structure or ground state is in some doubt; see the notes after the results.", "structure": {"cell": {"a": 5.179, "b": 5.268, "c": 6.836, "alpha": 106.98, "beta": 107.24, "gamma": 98.04}, "sites": [["Mg", "1a", 0, 0, 0], ["Cr", "1a", 0.7344, 0.3684, 0.7743], ["Cr", "1a", 0.7445, 0.3886, 0.2851], ["P", "1a", 0.0751, 0.0111, 0.5338], ["P", "1a", 0.4181, 0.7342, 0.0273], ["O", "1a", 0.0489, 0.7051, 0.4302], ["O", "1a", 0.1089, 0.6311, 0.8767], ["O", "1a", 0.3738, 0.1477, 0.6898], ["O", "1a", 0.428, 0.0412, 0.1315], ["O", "1a", 0.4813, 0.5864, 0.19], ["O", "1a", 0.6257, 0.7098, 0.9039], ["O", "1a", 0.6776, 0.412, 0.5212], ["O", "1a", 0.8348, 0.3153, 0.0406], ["O", "1a", 0.893, 0.0534, 0.6812], ["O", "1a", 0.9875, 0.1292, 0.3478]], "relaxed_in": "r²SCAN+U (U = 1 eV on Cr)", "starting_structure": "a calculated one from the Materials Project"}, "values": {"mean_charges_e": {"Mg": 1.78, "Cr": 2.14, "P": 3.89, "O": -1.38}, "charges_of_unlike_sites_e": {"Cr1": 2.11, "Cr2": 2.17, "O1": -1.42, "O2": -1.53, "O3": -1.46, "O4": -1.53, "O5": -1.45, "O6": -1.52, "O7": -0.79, "O8": -1.14, "O9": -1.49, "O10": -1.51}, "mean_basin_volumes_Å3": {"Mg": 5.0, "Cr": 6.8, "P": 2.8, "O": 14.1}}, "ground_state": {"method": "r²SCAN+U", "program": "our DFT code", "energy_above_hull_meV_per_atom": 36, "magnetic_order": "ferromagnetic"}, "notes_on_the_results": {"notes": ["The remaining notes are on the crystal's structure and ground state.", "The crystal's relaxation moved far from the starting structure.", "Learned potentials relaxed some other structures of this formula and put them higher, and DFT didn't calculate them, so one may still be lower.", "In our tests on oxides of tetravalent or pentavalent Cr, so narrow a gap in r²SCAN with a U was typically a quarter of HSE06's. So it may be several times too narrow, though the only one that we could set against measurement was too wide."]}, "run_times": {"this_property": ["Our DFT code, r²SCAN+U single point with Bader charges (15 atoms, 245 k-points, spin-polarised): 56 s on 16 vCPUs (AMD EPYC)."]}}